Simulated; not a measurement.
{"formula": "C15H18O4S", "space_group": "P-1", "property": "orbital make-up of the electronic states", "method": {"name": "r²SCAN+rVV10, with Löwdin's projections of the states", "program": "our DFT code", "known_error": "In our tests on 61 crystals, our DFT code and VASP agreed within 0.05 eV on a centre and 1 point on a share nine times in ten, but another choice of orbitals often changes a share by 10 to 60% of itself, and typically moves a centre by 0.1 eV, or by 0.3 for an early metal's d and 0.7 for a metal's p."}, "notes": ["Our DFT code projects the states on free atoms' orbitals, made orthogonal by Löwdin's method, and our own script averages over energy, so counts and shares are approximate.", "A shell's centre is the mean energy of the middle 80% of its filled states, over all its element's atoms, and its marks are the means around their 10% and 90% points. Its count includes its share of the bonds, so a formally empty shell has one too.", "What a shell has below the lowest energy that is counted, as in the 2s bands of N, O and F, is left out, so its count can be short.", "Energies are from the valence-band top, and states are counted down to −12 eV. A shell may have gaps between its marks, so its centre is a mean and needn't be a level. Weight in a distant band can pull a mark far out, and the centre too.", "The shares of the highest filled and the lowest empty state are means over any states that are degenerate with them. Those within 0.3 eV can differ, since a flatter band nearby can outweigh that state.", "The rest of the states lies in shells that aren't named, such as most elements' outer s, or in no orbital, as between the atoms.", "The remaining notes are on the crystal's structure and ground state.", "In a crystal of molecules, the gap in r²SCAN+rVV10 was typically 35 to 45% narrower than by G₀W₀ in our tests."], "structure": {"cell": {"a": 8.111, "b": 9.47, "c": 10.32, "alpha": 72.41, "beta": 76.18, "gamma": 64.88}, "sites": [["C", "2i", -0.0012, 0.2918, 0.0582], ["C", "2i", 0.0284, 0.2028, 0.611], ["C", "2i", 0.0295, 0.9003, 0.2781], ["C", "2i", 0.044, 0.7466, 0.5137], ["C", "2i", 0.167, 0.2624, 0.6235], ["C", "2i", 0.1588, 0.9529, 0.2945], ["C", "2i", 0.1728, 0.797, 0.5319], ["C", "2i", 0.226, 0.9001, 0.4206], ["C", "2i", 0.2513, 0.0567, 0.2108], ["C", "2i", 0.3635, 0.0593, 0.2889], ["C", "2i", 0.3898, 0.325, 0.2483], ["C", "2i", 0.4164, 0.6461, 0.0922], ["C", "2i", 0.4253, 0.4087, 0.7074], ["C", "2i", 0.4362, 0.5617, 0.2405], ["C", "2i", 0.4878, 0.1453, 0.2613], ["H", "2i", 0.0172, 0.6331, 0.8741], ["H", "2i", 0.0241, 0.0639, 0.8187], ["H", "2i", -0.0054, 0.6681, 0.5989], ["H", "2i", 0.0345, 0.6358, 0.0437], ["H", "2i", 0.0849, 0.7803, 0.8993], ["H", "2i", 0.109, 0.3929, 0.6077], ["H", "2i", 0.2132, 0.2103, 0.7244], ["H", "2i", 0.2283, 0.7585, 0.6278], ["H", "2i", 0.2873, 0.2317, 0.5464], ["H", "2i", 0.2893, 0.456, 0.7646], ["H", "2i", 0.3034, 0.5947, 0.3043], ["H", "2i", 0.3241, 0.6174, 0.053], ["H", "2i", 0.3614, 0.7755, 0.0819], ["H", "2i", 0.4159, 0.4634, 0.5987], ["H", "2i", 0.4222, 0.9053, 0.6589], ["H", "2i", 0.4232, 0.8729, 0.8356], ["H", "2i", 0.4646, 0.28, 0.7235], ["H", "2i", 0.4493, 0.3878, 0.9696], ["O", "2i", 0.2305, 0.4019, 0.2303], ["O", "2i", 0.2511, 0.0488, 0.9576], ["O", "2i", 0.3498, 0.9652, 0.4173], ["O", "2i", 0.4936, 0.6132, 0.7443], ["S", "2i", 0.2379, 0.1616, 0.0388]], "relaxed_in": "r²SCAN+rVV10", "starting_structure": "a measured one from the Crystallography Open Database"}, "values": {"filled_shells": {"C 2p": {"electrons_per_atom": 2.8, "centre_eV": -4.81, "lower_mark_eV": -8.7, "upper_mark_eV": -1.3}, "H 1s": {"electrons_per_atom": 0.7, "centre_eV": -5.05, "lower_mark_eV": -9.1, "upper_mark_eV": -2.8}, "O 2p": {"electrons_per_atom": 4.5, "centre_eV": -4.08, "lower_mark_eV": -8.2, "upper_mark_eV": -1.0}, "S 3p": {"electrons_per_atom": 2.8, "centre_eV": -4.83, "lower_mark_eV": -8.5, "upper_mark_eV": -0.6}}, "shares_within_0.3_eV_of_the_valence_band_top_percent": {"C 2p": 57, "O 2p": 26, "S 3p": 9, "H 1s": 2, "the rest": 6}, "shares_within_0.3_eV_of_the_conduction_band_bottom_percent": {"C 2p": 82, "O 2p": 7, "H 1s": 3, "S 3p": 2, "the rest": 6}, "shares_of_the_highest_filled_state_percent": {"C 2p": 74, "O 2p": 16, "S 3p": 5, "H 1s": 2, "the rest": 4}, "shares_of_the_lowest_empty_state_percent": {"C 2p": 79, "O 2p": 7, "H 1s": 4, "S 3p": 3, "the rest": 7}}, "ground_state": {"method": "r²SCAN+rVV10", "program": "our DFT code", "energy_above_hull_meV_per_atom": 178, "magnetic_order": "none"}, "notes_on_the_results": {"notes": ["The remaining notes are on the crystal's structure and ground state.", "Its volume ends 8% smaller than in the measured structure from which it began. The calculation leaves out thermal and zero-point expansion."]}, "run_times": {"this_property": ["Our DFT code, r²SCAN+rVV10 single point with density of states (76 atoms, 36 k-points, 336-point k-mesh for the density of states): 6.2 min on 16 vCPUs (Intel Xeon)."]}}